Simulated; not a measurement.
{"formula": "SrMg2As2", "space_group": "P-3m1", "property": "point defect", "of": {"defect": "C on As's site"}, "method": {"name": "r²SCAN+rVV10 supercell at one k-point, searched from several starting structures in PBEsol, corrected for its size, and set against HSE06's band edges", "program": "VASP 6.6.1, with our DFT code for the band edges and the permittivity, and pydefect 0.10.1 for the correction", "known_error": "Twenty-four acceptors' levels were 0.26 eV from measured ones on average, and mostly too deep, and localised holes were up to 0.8 eV too deep; formation energies were 0.5 eV off for Schottky and Frenkel pairs, nearly all in halides, and a like calculation of neutral oxygen vacancies was 0.8 eV off."}, "notes": ["Charges from +1 to −1 were calculated, in a supercell of 50 atoms whose images lie 10.6 Å apart. There, at one mean-value k-point, away from Γ, VASP relaxed nine defect structures with PBEsol, and then, with r²SCAN+rVV10, the best at each charge that the defect held. A relaxation stops, often at its first step in the second functional, once it is predicted to gain under 4 meV more in the first or 8 meV in the second, and that gain is counted. One that runs out of steps may have up to 50 meV left. The size correction (after Kumagai and Oba) uses a static permittivity of 12.4 to 14.2 by axis.", "The remaining notes are on the crystal's structure and ground state.", "The gap in r²SCAN+rVV10 is typically 20 to 30% too narrow, by our tests."], "caution": "Some of these results are doubtful; see the notes after them.", "values": {"host_band_gap_eV": 1.95, "stable_charges": [0, -1], "further_charges_may_be_stable": true, "transition_levels": [{"charges": "0/-1", "above_valence_band_eV": 0.51, "below_conduction_band_eV": 1.44}], "formation_energy_with_fermi_level_at_valence_band_top_eV": {"+1": 2.79, "0": 2.32, "-1": 2.83}, "formation_energy_with_fermi_level_in_mid_gap_eV": 1.85, "growth_for_these_energies": {"favours_the_defect": "most", "chemical_potentials_from_elements_at_0_K_eV": {"C": 0.0, "As": -2.6}, "in_equilibrium_with": ["elemental C", "elemental Mg", "solid Sr₂MgAs₂ from OQMD"]}, "unpaired_electrons": {"0": 1, "-1": 0}}, "structure": {"cell": {"a": 4.401, "c": 7.385}, "sites": [["Sr", "1a", 0, 0, 0], ["Mg", "2d", "1/3", "2/3", 0.3715], ["As", "2d", "1/3", "2/3", 0.738]], "relaxed_in": "r²SCAN+rVV10", "starting_structure": "a calculated one from the Materials Project"}, "ground_state": {"method": "r²SCAN+rVV10", "program": "our DFT code", "energy_above_hull_meV_per_atom": 0, "magnetic_order": "none"}, "notes_on_the_results": {"notes": ["Aligned by the mean electrostatic potential, HSE06's valence-band top lies 0.21 eV below r²SCAN+rVV10's, and its conduction-band bottom 0.06 eV above r²SCAN+rVV10's, whose gap is 1.68 eV with the supercell's settings. Unless it is said below, a deep level stays put while those edges move, so its depth changes by that edge's shift.", "At the level (0/−1) the hole is localised on a single C (one with 4 Mg and 3 Sr neighbours), though it is at the point of spreading. Its energy is taken from the orbital that it empties, in the distorted cell with that orbital filled, since r²SCAN would spread it out, and moves with the valence-band top from r²SCAN to HSE06. In our tests holes that spread this far over their neighbours came out 0.2 to 0.3 eV too deep in a cell of the usual size. It isn't known whether the defect can turn positive, since no starting structure put a second hole into the first one's distortion.", "At a charge of −1, it has 4 Mg at 2.25 to 2.39 Å and 3 Sr at 3.17 Å, where As had 4 Mg at 2.67 to 2.71 Å and 3 Sr at 3.19 Å. At a charge of 0 the defect has the localised hole. 43% of its orbital is on one C, with 10% on one As nearby. The C's 4 bonds to Mg, of 2.25 to 2.39 Å, change by between −0.01 and +0.04 Å, and its 3 bonds to Sr, of 3.17 Å, lengthen by between 0.14 and 0.19 Å.", "The following capture's numbers are only for information, and aren't settled, since the carrier is loosely trapped, and in GaN such a one's emission came out 0.8 eV too low. At a charge of 0 the defect can capture an electron from the conduction-band bottom, which frees 1.44 eV. The atoms then move, by 2.0 amu^½ Å in mass-weighted distance, and give 0.26 eV to phonons, so the emission peaks at 1.18 eV. Of that relaxation, 0.10 eV is the correction for the cell's size, mostly for the ions' polarisation beyond it. The motion and its forces are only those within the cell. By the forces that set off that motion, the phonons' mean energy is 31 meV, and so the Huang–Rhys factor is 8.5. That makes the band 0.21 eV wide at half its height in the cold, and 0.29 eV at 300 K. The two states' parabolas cross 1.3 eV up, which is the classical barrier to capture without light. Any error in HSE06's gap passes into these energies.", "At a charge of +1, where it isn't stable, the last carriers may be the band's own, which only so small a cell holds near the defect. Only the nearest neighbours are listed, so longer bonds may be left out."]}, "run_times": {"this_property": ["Our DFT code, r²SCAN single point, 2 runs (5 atoms): 6 s (75 k-points) and 7 s (375 k-points) on 4 vCPUs (AMD EPYC).", "Our DFT code, r²SCAN single point with band energies, 2 runs (5 atoms, 75 k-points): 7 s (bands at 25 k-points) and 9 s (bands at 69 k-points) on 4 vCPUs (AMD EPYC).", "Our DFT code, HSE06 single point with band energies (5 atoms, 75 k-points, bands at 4 k-points): 20 s on 16 vCPUs (AMD EPYC).", "Our DFT code, r²SCAN single point with band energies (5 atoms, 196 k-points, bands at 4 k-points): 6 s on 4 vCPUs (AMD EPYC).", "Our DFT code, r²SCAN DFPT Γ-point phonons, permittivity and Born charges with their ground state (5 atoms, 144 k-points, 320-point k-mesh for the density and further k-points of its own for the field's response): 20 s on 16 vCPUs (AMD EPYC).", "pydefect, finite-size charge corrections, 14 runs: 2 to 3 s each on 4 vCPUs (AMD EPYC), summing to 33 s.", "Its runs, timed or not, include those on the perfect crystal, and any on an element, but not those behind its hull of competing phases."]}}